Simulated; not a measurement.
{"formula": "SrPd2Pt", "space_group": "R-3m", "property": "optical response and colour of a metal", "method": {"name": "r²SCAN", "program": "dft", "known_error": "In our tests on 21 metals, its reflectance near 633 nm missed the measured one by 4 percentage points in the median, but by 19 to 28 in copper, TiN and AuAl₂, and in an earlier test by 38 in VN."}, "notes": ["The spectrum is that of independent particles, without local fields or spin–orbit coupling. The free electrons' damping isn't calculated, but taken as 0.1 eV. The transitions between bands are smeared by 0.1 eV, and their lifetimes, which would smooth peaks and dips, are left out.", "A reflectance is a flat surface's at normal incidence, and the colour is that of its mirror reflection in daylight. They and ε are means over polarisations. The film is free-standing and has that mean ε, and the sunlight is AM1.5G. The sphere is far smaller than the wavelength, and a value for a range is a mean over photon energy.", "The lowest plasmon is taken as the first energy at which ε₁ rises through zero with an ε₂ under 2, or under 5 if that zero is sharp. The strongest peak of energy loss can lie far higher. Over 8 eV ε₁ often grazes zero, so the plasmon can be many eV wide, and another zero could have counted. Its energy hasn't been tested against measurement."], "structure": {"cell": {"a": 5.501, "c": 26.566}, "sites": [["Sr", "3a", 0, 0, 0], ["Sr", "6c", 0, 0, 0.14], ["Pd", "18h", 0.1661, 0.8339, 0.2507], ["Pt", "3b", 0, 0, 0.5], ["Pt", "6c", 0, 0, 0.3321]], "relaxed_in": "r²SCAN", "starting_structure": "a calculated one from the Open Quantum Materials Database"}, "values": {"unscreened_plasma_energy_of_free_electrons_eV": 2.58, "least_unscreened_plasma_energy_over_polarisations_eV": 2.4, "polarisation_of_plasmon_and_onset": "none, as they are those of the mean ε", "lowest_plasmon_eV": 8.53, "interband_onset_eV": null, "reflectance_percent": {"450 nm": 53, "550 nm": 57, "633 nm": 57, "650 nm": 57}, "permittivity_at_633_nm": {"ε1": -3.8, "ε2": 21}, "interband_ε2": {"0.5 eV": 46, "0.75 eV": 43, "1 eV": 46, "1.25 eV": 40, "1.5 eV": 26, "2 eV": 20, "3 eV": 10, "5 eV": 5.1}, "plasmonic_quality_−ε1/ε2_at_633_nm": 0.18, "colour_CIELAB": {"L*": 80, "a*": -1, "b*": 4, "C*": 4}, "sunlight_absorbed_by_an_opaque_piece_percent": 41, "daylight_through_a_10_nm_film_percent": 25, "width_of_hyperbolic_range_eV": 0.0, "absorption_of_a_small_sphere_in_water_um2_per_um3": {"400 to 700 nm": 18, "700 to 1350 nm": 4.9}, "mean_interband_ε2_from_800_to_2500_nm": 40}, "ground_state": {"method": "r²SCAN", "program": "dft", "energy_above_hull_meV_per_atom": 59, "magnetic_order": "none"}, "notes_on_the_results": {"notes": ["The free electrons' plasma energy is 2.58 eV (2.7 across c and 2.4 along c). The mean ε₁ first rises through zero at 0.57 eV, but with an ε₂ of 48 that is too damped to count as a plasmon. The lowest zero that is sharp, or has little loss, is the plasmon at 8.53 eV. By axis, the lowest plasmons are: none under 8 eV (a zero at 0.75 eV is too damped) across c and 7.84 eV (a zero at 0.53 eV is too damped) along c.", "The mean ε₂ of the transitions between bands is already over 1 at 0.3 eV, the lowest energy that is looked at, so no onset is given. A clear window, in which it stays under 1 just above the plasmon, is looked for only where the plasmon lies under 5 eV.", "At 633 nm, by axis, ε is −0.26 + 17i across c and −11 + 27i along c. Depending on the polarisation, it reflects 52% across c and 67% along c, a contrast of 15 points.", "The absorption of a small sphere of it in water has no strong, clear peak between 0.5 and 5 eV, but rises to 93 μm² per μm³ by 5 eV. The sphere's plasmon needs ε₁ near −3.5 and a small ε₂.", "From 0.54 eV to 0.74 eV, ε₁ is negative for one polarisation and positive for another, and that is the widest of several such stretches. But to count as hyperbolic it has to be larger in size than ε₂ in both, and no such range is 0.05 eV wide. Within that stretch it comes nearest at 0.56 eV, where ε is −4.7 + 46i across c and 6.3 + 52i along c."]}, "run_times": {"this_property": ["r²SCAN single point with independent-particle optics (12 atoms, 256 k-points, 225 bands, k·p interpolation between the k-points): 5.3 min on 4 vCPUs (Intel Xeon)."]}}